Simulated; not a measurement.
{"material": "amorphous La₀.₇Sc₀.₃O₁.₅ on InGaAs₂", "family": "amorphous insulators on silicon, germanium and other cubic channels", "design": {"channel": "InGaAs2", "host": "La", "guest": "Sc", "share": 0.3, "nitrogen": 0}, "what": "one periodic stack of amorphous La₀.₇Sc₀.₃O₁.₅ and InGaAs₂(001), with two interfaces", "formula": "Ga24In24La35Sc15As40O87", "method": "A stack is periodic, with two abrupt interfaces on InGaAs₂(001), and has no native oxide, interlayer, hydrogen or fixed charge. Both of the channel's faces end in Ga and In. The insulator has just enough extra anions to take the electrons of the faces' cut bonds. The channel is an unstrained, ordered cell of eight atoms, and not a random alloy. The insulator was melted and quenched between the faces by the learned potential PET-MAD, with every mass set to 25 u, under restraints that keep the channel whole, its back bonds free of anions, the anions apart and the film unpolarised. Then r²SCAN relaxed it for up to about eight steps at one k-point, with the channel's inner planes held, and lined up the two sides by the potentials at their atoms. The insulator's edges are medians over 6 cells of the glass alone, which PET-MAD quenched and r²SCAN relaxed. They are from PBE0 with 1/ε∞ of exact exchange, in one snapshot of PET-MAD's zero-point and 300 K vibrations. The channel's edges are HSE06's at r²SCAN's lattice, with the valence edge raised as spin–orbit coupling raises r²SCAN's. The code is our DFT code, but for the channel's lattice and spin–orbit shift and the glass's ε∞, which are VASP's.", "check_against_measurements": {"summary": "This method failed its check, against internal photoemission from one group on 12 channels and photoemission from seven groups on silicon. Between channels, a change in the insulator's conduction edge over the channel's valence edge was 0.68 eV off (root mean square), where 0.5 was allowed and predicting no change gives 0.70. A change of insulator was 0.69 eV off for electrons, against 0.64, and 0.87 for holes, against 0.92. Without silica, both were about twice as far off as predicting no change. Against internal photoemission, the conduction edges of insulators other than silica lay 0.5 eV too low on silicon, on average, and 0.5 eV too high on germanium. Barriers for holes were 0.7 eV too high on average, and Al₂O₃'s and HfO₂'s on silicon 0.9 to 2.3 eV too high. Nine of the alloy channels weren't compared, SiGe among them. The channel's gap, which the barrier for electrons subtracts, is unchecked, as are the density, the permittivity and the bonds.", "properties": {}}, "caveats": ["The potential feels no long-range field, and it sets where the ions near the interface end up, and so the interface's dipole. Melting eight pairs again in r²SCAN moved their mean barriers by up to 0.7 eV, and the standard errors leave that out.", "A stack has a gap if r²SCAN gives it over 0.3 eV at its one k-point. The others are averaged in, and the mean is unsound if they are the majority.", "By our own rule, a cell is partly crystallised if its cations' strongest Bragg peak is over half a perfect crystal's. Glassy ones have 0.15 to 0.4 of it, and some lie between.", "The hybrid's gaps of these glasses can miss those of real films by about 2 eV either way. Silica's is 9.9 eV against a measured 8.9 (Afanas'ev and Stesmans, 2000)."], "this_stack": {"electron_barrier_ev": 2.804, "hole_barrier_ev": 1.848, "r2scan_gap_at_one_k_point_ev": 1.517}, "mean_of_all_stacks": {"electron_barrier_ev": 2.641, "hole_barrier_ev": 2.011, "percent_with_a_gap": 100.0}, "partly_crystallised": false, "strongest_bragg_peak_of_the_cations": 0.243, "mean_atom_of_the_channel_faces": {"bonds_to_insulator_anions": 2.0, "bonds_to_insulator_cations": 0.125, "bonds_along_the_face": 0.0, "share_with_under_four_bonds": 0.0}, "largest_force_left_ev_angstrom": 0.087, "quench_ps": 13.8, "structure_from_learned_potential": {"lattice_angstrom": [[11.782, 0.0, 0.0], [0.0, 11.782, 0.0], [0.0, 0.0, 33.22]], "sites_fractional": [["Ga", 0.0212, 0.0066, 0.4424], ["In", 0.2484, 0.2425, 0.4413], ["Ga", 0.9664, 0.5173, 0.4433], ["In", 0.2927, 0.7954, 0.4482], ["Ga", 0.4997, 0.9987, 0.4305], ["In", 0.7849, 0.2858, 0.4492], ["Ga", 0.4966, 0.5154, 0.4477], ["In", 0.7117, 0.7284, 0.4494], ["As", 0.1101, 0.3872, 0.4051], ["As", 0.3835, 0.1327, 0.3928], ["As", 0.1215, 0.8666, 0.4014], ["As", 0.3856, 0.6366, 0.4017], ["As", 0.613, 0.3736, 0.4049], ["As", 0.8828, 0.1265, 0.4042], ["As", 0.619, 0.8658, 0.3966], ["As", 0.8678, 0.6412, 0.3979], ["Ga", 0.0023, 0.2529, 0.357], ["In", 0.2459, 0.9975, 0.3539], ["Ga", 0.9994, 0.7499, 0.3547], ["In", 0.2498, 0.5035, 0.357], ["Ga", 0.507, 0.2566, 0.3543], ["In", 0.753, 0.003, 0.3551], ["Ga", 0.4985, 0.7476, 0.3529], ["In", 0.744, 0.4967, 0.3562], ["As", 0.1151, 0.125, 0.3103], ["As", 0.385, 0.375, 0.3103], ["As", 0.1151, 0.625, 0.3103], ["As", 0.385, 0.875, 0.3103], ["As", 0.6151, 0.125, 0.3103], ["As", 0.885, 0.375, 0.3103], ["As", 0.6151, 0.625, 0.3103], ["As", 0.885, 0.875, 0.3103], ["Ga", 0.0, 0.0, 0.266], ["In", 0.25, 0.25, 0.266], ["Ga", 0.0, 0.5, 0.266], ["In", 0.25, 0.75, 0.266], ["Ga", 0.5, 0.0, 0.266], ["In", 0.75, 0.25, 0.266], ["Ga", 0.5, 0.5, 0.266], ["In", 0.75, 0.75, 0.266], ["As", 0.1151, 0.375, 0.2217], ["As", 0.385, 0.125, 0.2217], ["As", 0.1151, 0.875, 0.2217], ["As", 0.385, 0.625, 0.2217], ["As", 0.6151, 0.375, 0.2217], ["As", 0.885, 0.125, 0.2217], ["As", 0.6151, 0.875, 0.2217], ["As", 0.885, 0.625, 0.2217], ["Ga", 0.0, 0.25, 0.1773], ["In", 0.25, 0.0, 0.1773], ["Ga", 0.0, 0.75, 0.1773], ["In", 0.25, 0.5, 0.1773], ["Ga", 0.5, 0.25, 0.1773], ["In", 0.75, 0.0, 0.1773], ["Ga", 0.5, 0.75, 0.1773], ["In", 0.75, 0.5, 0.1773], ["As", 0.1151, 0.125, 0.133], ["As", 0.385, 0.375, 0.133], ["As", 0.1151, 0.625, 0.133], ["As", 0.385, 0.875, 0.133], ["As", 0.6151, 0.125, 0.133], ["As", 0.885, 0.375, 0.133], ["As", 0.6151, 0.625, 0.133], ["As", 0.885, 0.875, 0.133], ["Ga", 0.0039, 0.9949, 0.0868], ["In", 0.2527, 0.2486, 0.0877], ["Ga", 0.0004, 0.5002, 0.0888], ["In", 0.2462, 0.7578, 0.0871], ["Ga", 0.4993, 0.998, 0.0897], ["In", 0.7596, 0.2428, 0.0895], ["Ga", 0.5028, 0.4965, 0.0906], ["In", 0.7545, 0.7475, 0.088], ["As", 0.118, 0.381, 0.043], ["As", 0.3874, 0.1191, 0.0429], ["As", 0.1156, 0.8758, 0.0343], ["As", 0.3909, 0.627, 0.0484], ["As", 0.6305, 0.378, 0.048], ["As", 0.8929, 0.121, 0.0416], ["As", 0.6155, 0.8748, 0.0458], ["As", 0.8969, 0.6271, 0.0414], ["Ga", 0.0077, 0.2522, 0.9993], ["In", 0.23, 0.0312, 0.992], ["Ga", 0.0258, 0.7213, 0.9897], ["In", 0.2451, 0.528, 0.0033], ["Ga", 0.5389, 0.2312, 0.0081], ["In", 0.7462, 0.0026, 0.0008], ["Ga", 0.5142, 0.7339, 0.0029], ["In", 0.7404, 0.5193, 0.0013], ["Sc", 0.7585, 0.0771, 0.7696], ["La", 0.7588, 0.8581, 0.6779], ["O", 0.6138, 0.9824, 0.6664], ["Sc", 0.4433, 0.078, 0.5087], ["O", 0.1742, 0.0253, 0.7555], ["O", 0.7166, 0.2414, 0.8001], ["La", 0.9101, 0.1909, 0.6945], ["La", 0.3176, 0.9107, 0.6635], ["O", 0.0123, 0.6717, 0.8485], ["O", 0.6208, 0.6421, 0.9787], ["O", 0.2989, 0.5114, 0.572], ["O", 0.5768, 0.0867, 0.4685], ["O", 0.2975, 0.2488, 0.6072], ["Sc", 0.7105, 0.7331, 0.5843], ["La", 0.2743, 0.3736, 0.839], ["O", 0.1458, 0.6382, 0.9683], ["La", 0.3947, 0.3411, 0.5446], ["Sc", 0.123, 0.3446, 0.7477], ["O", 0.6208, 0.1196, 0.9814], ["O", 0.1296, 0.0525, 0.8565], ["O", 0.9081, 0.4359, 0.8707], ["La", 0.5506, 0.2371, 0.8445], ["La", 0.4614, 0.5909, 0.605], ["O", 0.8114, 0.923, 0.7428], ["O", 0.3299, 0.5714, 0.7838], ["O", 0.8685, 0.2049, 0.8757], ["O", 0.6456, 0.6875, 0.6383], ["O", 0.6306, 0.782, 0.8017], ["O", 0.5588, 0.5351, 0.7392], ["O", 0.3368, 0.749, 0.6163], ["O", 0.293, 0.0023, 0.5371], ["O", 0.3216, 0.0647, 0.9377], ["O", 0.6557, 0.3252, 0.8946], ["O", 0.9471, 0.7312, 0.942], ["La", 0.0425, 0.1708, 0.9057], ["O", 0.8777, 0.3779, 0.746], ["La", 0.1995, 0.5603, 0.5173], ["O", 0.5642, 0.4337, 0.573], ["O", 0.4924, 0.623, 0.8839], ["O", 0.5806, 0.2332, 0.6439], ["La", 0.7329, 0.0268, 0.5075], ["O", 0.0808, 0.2858, 0.6937], ["La", 0.7055, 0.4697, 0.5239], ["O", 0.1605, 0.3403, 0.8956], ["Sc", 0.9381, 0.521, 0.5863], ["O", 0.1023, 0.2599, 0.8011], ["O", 0.8167, 0.8531, 0.604], ["Sc", 0.8168, 0.3529, 0.9113], ["La", 0.831, 0.8012, 0.7977], ["O", 0.4986, 0.1813, 0.551], ["O", 0.3316, 0.4957, 0.9498], ["O", 0.7244, 0.1706, 0.7173], ["O", 0.7823, 0.8213, 0.4973], ["O", 0.0116, 0.3817, 0.5654], ["La", 0.97, 0.0114, 0.6062], ["O", 0.225, 0.8303, 0.8899], ["O", 0.1045, 0.1257, 0.5637], ["La", 0.6728, 0.3555, 0.7442], ["La", 0.4852, 0.6637, 0.8152], ["La", 0.5405, 0.4607, 0.9245], ["O", 0.7908, 0.3909, 0.5863], ["O", 0.5566, 0.0452, 0.7631], ["La", 0.3464, 0.1358, 0.758], ["O", 0.7068, 0.9133, 0.947], ["O", 0.401, 0.9277, 0.4675], ["La", 0.9032, 0.3121, 0.8133], ["La", 0.0511, 0.5393, 0.8981], ["O", 0.1242, 0.12, 0.4547], ["La", 0.7591, 0.7248, 0.9252], ["La", 0.7726, 0.0236, 0.8868], ["Sc", 0.6532, 0.3794, 0.6271], ["O", 0.0627, 0.6392, 0.5685], ["O", 0.4046, 0.9857, 0.6069], ["La", 0.9285, 0.5484, 0.7128], ["O", 0.9247, 0.1314, 0.7693], ["Sc", 0.4181, 0.4481, 0.7571], ["O", 0.8531, 0.4407, 0.4698], ["La", 0.1148, 0.3295, 0.6243], ["La", 0.3006, 0.2908, 0.943], ["La", 0.0294, 0.86, 0.8787], ["Sc", 0.6442, 0.5812, 0.6878], ["La", 0.0375, 0.8933, 0.7253], ["O", 0.8183, 0.8283, 0.8726], ["O", 0.8016, 0.0913, 0.5696], ["O", 0.9439, 0.2066, 0.6233], ["O", 0.7787, 0.2498, 0.5109], ["Sc", 0.068, 0.0727, 0.7991], ["O", 0.4091, 0.336, 0.8871], ["O", 0.0808, 0.4992, 0.7621], ["O", 0.0012, 0.5202, 0.6423], ["O", 0.1739, 0.0039, 0.6323], ["Sc", 0.2653, 0.0852, 0.5918], ["O", 0.4136, 0.8563, 0.8218], ["La", 0.3215, 0.6797, 0.9154], ["O", 0.948, 0.0047, 0.9162], ["O", 0.0024, 0.9126, 0.8063], ["Sc", 0.5662, 0.1123, 0.702], ["O", 0.4837, 0.3942, 0.8071], ["O", 0.9296, 0.9922, 0.6734], ["O", 0.6196, 0.5905, 0.4727], ["O", 0.9885, 0.7182, 0.7523], ["O", 0.1607, 0.7855, 0.6839], ["O", 0.2676, 0.7362, 0.5069], ["O", 0.4785, 0.3156, 0.9683], ["O", 0.0312, 0.6124, 0.4815], ["Sc", 0.1554, 0.0703, 0.5117], ["O", 0.7597, 0.5027, 0.9391], ["Sc", 0.8771, 0.2573, 0.5658], ["La", 0.4047, 0.8362, 0.5516], ["O", 0.306, 0.201, 0.4992], ["La", 0.5897, 0.0692, 0.6009], ["O", 0.5573, 0.7093, 0.5603], ["O", 0.8161, 0.6192, 0.556], ["O", 0.7405, 0.4446, 0.6772], ["O", 0.5416, 0.0194, 0.8756], ["O", 0.7728, 0.672, 0.7114], ["O", 0.2163, 0.5593, 0.8617], ["La", 0.9577, 0.7561, 0.5193], ["La", 0.3898, 0.317, 0.6673], ["La", 0.1746, 0.6358, 0.6354], ["O", 0.2548, 0.4653, 0.6565], ["O", 0.1301, 0.1737, 0.9751], ["O", 0.3647, 0.1613, 0.8265], ["O", 0.7317, 0.9894, 0.82], ["O", 0.4007, 0.4583, 0.4863], ["O", 0.5004, 0.277, 0.7264], ["O", 0.3931, 0.0919, 0.6917], ["O", 0.2896, 0.3312, 0.7472], ["La", 0.3178, 0.9918, 0.8637], ["O", 0.9307, 0.3012, 0.9548], ["O", 0.0165, 0.9556, 0.4975], ["Sc", 0.5652, 0.9362, 0.8116], ["La", 0.1408, 0.6526, 0.7966], ["La", 0.5085, 0.9842, 0.9454], ["O", 0.5643, 0.9652, 0.5394], ["O", 0.4381, 0.8036, 0.9608], ["O", 0.524, 0.4697, 0.6548]]}, "structure_after_r2scan": {"lattice_angstrom": [[11.782, 0.0, 0.0], [0.0, 11.782, 0.0], [0.0, 0.0, 33.22]], "sites_fractional": [["Ga", 0.0171, 0.0063, 0.4414], ["In", 0.2437, 0.2408, 0.4409], ["Ga", 0.9621, 0.516, 0.4422], ["In", 0.2866, 0.7985, 0.4473], ["Ga", 0.4954, 0.0012, 0.4295], ["In", 0.779, 0.2834, 0.4489], ["Ga", 0.4887, 0.5149, 0.4476], ["In", 0.7065, 0.7238, 0.4495], ["As", 0.107, 0.3862, 0.4046], ["As", 0.3796, 0.1344, 0.3918], ["As", 0.1162, 0.8658, 0.4002], ["As", 0.3825, 0.6394, 0.4011], ["As", 0.6075, 0.3717, 0.4048], ["As", 0.8802, 0.1281, 0.4033], ["As", 0.6157, 0.8652, 0.3969], ["As", 0.8634, 0.6411, 0.397], ["Ga", 0.0018, 0.2522, 0.3571], ["In", 0.2439, 0.9959, 0.3542], ["Ga", 0.9966, 0.7478, 0.3545], ["In", 0.2489, 0.5027, 0.3577], ["Ga", 0.5054, 0.2557, 0.354], ["In", 0.7514, 0.0012, 0.3559], ["Ga", 0.4979, 0.7474, 0.353], ["In", 0.741, 0.4941, 0.3568], ["As", 0.1151, 0.125, 0.3103], ["As", 0.385, 0.375, 0.3103], ["As", 0.1151, 0.625, 0.3103], ["As", 0.385, 0.875, 0.3103], ["As", 0.6151, 0.125, 0.3103], ["As", 0.885, 0.375, 0.3103], ["As", 0.6151, 0.625, 0.3103], ["As", 0.885, 0.875, 0.3103], ["Ga", 0.0, 0.0, 0.266], ["In", 0.25, 0.25, 0.266], ["Ga", 0.0, 0.5, 0.266], ["In", 0.25, 0.75, 0.266], ["Ga", 0.5, 0.0, 0.266], ["In", 0.75, 0.25, 0.266], ["Ga", 0.5, 0.5, 0.266], ["In", 0.75, 0.75, 0.266], ["As", 0.1151, 0.375, 0.2217], ["As", 0.385, 0.125, 0.2217], ["As", 0.1151, 0.875, 0.2217], ["As", 0.385, 0.625, 0.2217], ["As", 0.6151, 0.375, 0.2217], ["As", 0.885, 0.125, 0.2217], ["As", 0.6151, 0.875, 0.2217], ["As", 0.885, 0.625, 0.2217], ["Ga", 0.0, 0.25, 0.1773], ["In", 0.25, 0.0, 0.1773], ["Ga", 0.0, 0.75, 0.1773], ["In", 0.25, 0.5, 0.1773], ["Ga", 0.5, 0.25, 0.1773], ["In", 0.75, 0.0, 0.1773], ["Ga", 0.5, 0.75, 0.1773], ["In", 0.75, 0.5, 0.1773], ["As", 0.1151, 0.125, 0.133], ["As", 0.385, 0.375, 0.133], ["As", 0.1151, 0.625, 0.133], ["As", 0.385, 0.875, 0.133], ["As", 0.6151, 0.125, 0.133], ["As", 0.885, 0.375, 0.133], ["As", 0.6151, 0.625, 0.133], ["As", 0.885, 0.875, 0.133], ["Ga", 0.0046, 0.9927, 0.0861], ["In", 0.2525, 0.2479, 0.0875], ["Ga", 0.0014, 0.4988, 0.0883], ["In", 0.247, 0.7561, 0.0866], ["Ga", 0.5006, 0.9956, 0.0894], ["In", 0.7597, 0.242, 0.0892], ["Ga", 0.5034, 0.4955, 0.0902], ["In", 0.7563, 0.7453, 0.0878], ["As", 0.1169, 0.3779, 0.0427], ["As", 0.3856, 0.1146, 0.0438], ["As", 0.1133, 0.8701, 0.034], ["As", 0.391, 0.6247, 0.0481], ["As", 0.6277, 0.3747, 0.0477], ["As", 0.8906, 0.1168, 0.0418], ["As", 0.6149, 0.8696, 0.046], ["As", 0.8951, 0.6226, 0.0408], ["Ga", 0.0057, 0.2465, 0.9994], ["In", 0.2294, 0.0255, 0.9926], ["Ga", 0.0237, 0.7128, 0.9882], ["In", 0.2459, 0.5235, 0.0029], ["Ga", 0.536, 0.2255, 0.0086], ["In", 0.7445, 0.9971, 0.0003], ["Ga", 0.5134, 0.731, 0.0016], ["In", 0.7381, 0.5143, 0.0006], ["Sc", 0.7547, 0.0669, 0.7698], ["La", 0.7537, 0.849, 0.6776], ["O", 0.608, 0.9734, 0.6659], ["Sc", 0.4365, 0.0754, 0.5084], ["O", 0.1714, 0.0119, 0.7543], ["O", 0.7144, 0.2278, 0.801], ["La", 0.9023, 0.1814, 0.6948], ["La", 0.3134, 0.9041, 0.6632], ["O", 0.0041, 0.6594, 0.8483], ["O", 0.6182, 0.6357, 0.9784], ["O", 0.2939, 0.5108, 0.5701], ["O", 0.5707, 0.0885, 0.4675], ["O", 0.2883, 0.2439, 0.6066], ["Sc", 0.7056, 0.7258, 0.5848], ["La", 0.2714, 0.3673, 0.8389], ["O", 0.1435, 0.6295, 0.968], ["La", 0.3867, 0.3378, 0.5455], ["Sc", 0.1208, 0.3358, 0.7466], ["O", 0.6204, 0.115, 0.9826], ["O", 0.122, 0.0381, 0.8562], ["O", 0.9035, 0.4239, 0.8695], ["La", 0.5454, 0.2238, 0.8445], ["La", 0.4578, 0.5865, 0.6063], ["O", 0.8064, 0.9131, 0.7421], ["O", 0.3239, 0.5606, 0.7825], ["O", 0.8675, 0.1927, 0.8761], ["O", 0.6427, 0.6779, 0.6386], ["O", 0.6226, 0.7707, 0.7983], ["O", 0.5546, 0.5278, 0.7409], ["O", 0.3337, 0.7444, 0.6154], ["O", 0.2865, 0.9991, 0.5357], ["O", 0.3151, 0.0561, 0.9373], ["O", 0.6526, 0.3121, 0.8946], ["O", 0.9445, 0.7184, 0.9408], ["La", 0.0387, 0.1554, 0.9069], ["O", 0.8685, 0.3664, 0.7472], ["La", 0.2004, 0.5595, 0.5144], ["O", 0.5561, 0.4291, 0.573], ["O", 0.4917, 0.6097, 0.8833], ["O", 0.5763, 0.2276, 0.6428], ["La", 0.725, 0.0226, 0.5075], ["O", 0.0633, 0.2921, 0.6927], ["La", 0.6995, 0.4625, 0.5244], ["O", 0.155, 0.3285, 0.8946], ["Sc", 0.9312, 0.5167, 0.5853], ["O", 0.1073, 0.2435, 0.7981], ["O", 0.8129, 0.8464, 0.603], ["Sc", 0.8137, 0.3402, 0.9104], ["La", 0.8242, 0.7865, 0.7953], ["O", 0.4889, 0.1775, 0.5511], ["O", 0.3291, 0.4878, 0.9497], ["O", 0.718, 0.1602, 0.718], ["O", 0.7795, 0.8192, 0.4953], ["O", 0.0017, 0.3753, 0.5652], ["La", 0.9631, 0.0046, 0.6061], ["O", 0.2175, 0.8176, 0.8901], ["O", 0.0966, 0.12, 0.5629], ["La", 0.6668, 0.3444, 0.7458], ["La", 0.48, 0.6515, 0.8144], ["La", 0.5394, 0.4497, 0.9244], ["O", 0.7834, 0.3864, 0.5866], ["O", 0.5479, 0.0339, 0.7624], ["La", 0.3381, 0.1296, 0.7576], ["O", 0.7033, 0.9075, 0.9469], ["O", 0.3939, 0.9303, 0.4648], ["La", 0.9051, 0.299, 0.8126], ["La", 0.0452, 0.5286, 0.8976], ["O", 0.1181, 0.1203, 0.4535], ["La", 0.7542, 0.7171, 0.9246], ["La", 0.7665, 0.0141, 0.8855], ["Sc", 0.6481, 0.3743, 0.6281], ["O", 0.0547, 0.6354, 0.5668], ["O", 0.3973, 0.981, 0.6057], ["La", 0.9224, 0.5332, 0.7119], ["O", 0.9216, 0.1185, 0.7693], ["Sc", 0.4132, 0.4389, 0.7555], ["O", 0.8497, 0.4374, 0.4677], ["La", 0.1062, 0.3264, 0.6242], ["La", 0.2952, 0.2837, 0.9426], ["La", 0.0234, 0.8482, 0.8773], ["Sc", 0.6402, 0.5727, 0.6892], ["La", 0.0346, 0.8806, 0.7243], ["O", 0.8094, 0.8151, 0.871], ["O", 0.7915, 0.0875, 0.5686], ["O", 0.9341, 0.1992, 0.6232], ["O", 0.7711, 0.2511, 0.5104], ["Sc", 0.0657, 0.058, 0.7982], ["O", 0.4053, 0.3245, 0.8869], ["O", 0.0716, 0.4827, 0.7665], ["O", 0.9947, 0.5171, 0.6409], ["O", 0.1668, 0.9957, 0.6307], ["Sc", 0.2577, 0.0798, 0.5913], ["O", 0.4102, 0.8423, 0.8236], ["La", 0.3205, 0.6709, 0.9143], ["O", 0.9408, 0.9909, 0.9162], ["O", 0.0013, 0.8959, 0.8037], ["Sc", 0.5595, 0.1013, 0.703], ["O", 0.4747, 0.3784, 0.8056], ["O", 0.9243, 0.9823, 0.6728], ["O", 0.6139, 0.5857, 0.4718], ["O", 0.9854, 0.7036, 0.7493], ["O", 0.1611, 0.7786, 0.6825], ["O", 0.2639, 0.7371, 0.5051], ["O", 0.4729, 0.3061, 0.9688], ["O", 0.0288, 0.6113, 0.4791], ["Sc", 0.1506, 0.0691, 0.5109], ["O", 0.756, 0.4905, 0.9392], ["Sc", 0.8701, 0.252, 0.5665], ["La", 0.3989, 0.8333, 0.5522], ["O", 0.2983, 0.1986, 0.4986], ["La", 0.5828, 0.0644, 0.6015], ["O", 0.5519, 0.7066, 0.5614], ["O", 0.8084, 0.6131, 0.5547], ["O", 0.7372, 0.4368, 0.6784], ["O", 0.5374, 0.0113, 0.8765], ["O", 0.7698, 0.6631, 0.7117], ["O", 0.2136, 0.5512, 0.8621], ["La", 0.9543, 0.7525, 0.5186], ["La", 0.3838, 0.3091, 0.6672], ["La", 0.1695, 0.6306, 0.6333], ["O", 0.2502, 0.4613, 0.6541], ["O", 0.128, 0.1664, 0.9765], ["O", 0.3618, 0.1439, 0.826], ["O", 0.7241, 0.976, 0.8192], ["O", 0.3881, 0.4573, 0.4845], ["O", 0.4968, 0.2667, 0.7256], ["O", 0.3866, 0.0841, 0.6911], ["O", 0.2863, 0.3247, 0.74], ["La", 0.3123, 0.9793, 0.8639], ["O", 0.9286, 0.2926, 0.9549], ["O", 0.0144, 0.9512, 0.4952], ["Sc", 0.5592, 0.9235, 0.8106], ["La", 0.133, 0.6414, 0.7965], ["La", 0.5053, 0.9825, 0.9453], ["O", 0.556, 0.9626, 0.538], ["O", 0.4368, 0.7997, 0.9599], ["O", 0.5198, 0.4633, 0.6561]]}, "definitions": "The barrier for holes is the channel's valence edge less the insulator's, and that for electrons is the insulator's conduction edge less the channel's. By our own rule, the glass's valence edge passes over one filled level for every 20 anions, which in oxides usually puts it 0.2 to 0.7 eV under the highest, and with nitrogen can put it further. Its conduction edge passes over up to as many empty levels that are spread over fewer than ten atoms.", "run_times": ["r²SCAN and HSE06 on the channel's crystal in our DFT code (8 atoms): 279 s on 16 vCPUs (AMD EPYC).", "melt, quench and vibrations of the glass with PET-MAD, 6 runs (100 atoms): 1,691 to 1,967 s each on 4 vCPUs (AMD EPYC).", "r²SCAN relaxation of the glass in our DFT code, 6 runs (100 atoms): 163 to 811 s each on 16 vCPUs (AMD EPYC, Intel Xeon).", "levels of the glass in our DFT code, once with HSE06 and twice with dielectric-dependent PBE0, 6 runs (100 atoms): 260 to 1,423 s each on 16 vCPUs (AMD EPYC, Intel Xeon).", "melt and quench of the insulator on the channel with PET-MAD, 10 runs (225 atoms): 645 to 1,132 s each on 16 vCPUs (AMD EPYC, Intel Xeon).", "r²SCAN relaxation of the stack in our DFT code, 10 runs (225 atoms): 244 to 1,208 s each on 16 vCPUs (AMD EPYC, Intel Xeon)."]}